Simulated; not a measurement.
{"formula": "Hf2Ni2AlBi", "space_group": "I-42d", "property": "relaxed structure and formation energy", "method": {"name": "r²SCAN", "program": "dft", "known_error": "On alloys and other crystals with few anions or none in our tests, it missed measured formation enthalpies by 0.05 eV per atom and volumes by 1.5% on average. Its competing phases and elements may have used any of our builds. Put on one zero, their energies agreed within 0.13 meV per atom in nine of ten, but about one magnetic run in fifty ended in another state."}, "notes": ["A learned potential took the relaxation's first steps, and DFT finished it. No distortion of lower symmetry was looked for, except any that an order of spins or orbitals brings, so the crystal may be unstable against one.", "The values with spin–orbit coupling rest on a further run, with no atom moved. All the others leave it out. In our tests on four compounds of Pb, formation energies lay 0.12 eV per atom below measured enthalpies on average without the coupling, and 0.03 below with it.", "The hull is built from a list of measured and predicted phases of these elements, in the same method. Most of those were relaxed by a learned potential and then loosely by DFT, which in a few left the potential's cell as it was.", "In our tests the cohesive energies of 22 transition metals missed by 0.4 eV per atom on average, and a compound carries its elements' errors in proportion.", "Without spin–orbit coupling, which lowers free atoms of Tl, Pb, Bi and Po, the cohesive energy is too high.", "Our list of phases has no other structure of this formula, so none was compared.", "Without spin–orbit coupling, the gap in r²SCAN of a compound of Pb, Bi or Po can be far wider than the real one, as it is in PbTe and Bi₂Te₃."], "caution": "Some of these results are doubtful; see the notes after them.", "structure": {"cell": {"a": 6.054, "c": 12.095}, "sites": [["Hf", "8c", 0, 0, 0.242], ["Ni", "8d", 0.2377, 0.25, 0.125], ["Al", "4a", 0, 0, 0], ["Bi", "4b", 0, 0, 0.5]], "relaxed_in": "r²SCAN", "before_relaxation": {"source": "a calculated one from the Open Quantum Materials Database", "space_group": "I-42d", "cell": {"a": 6.08, "c": 12.149}, "sites": [["Hf", "8c", 0, 0, 0.2422], ["Ni", "8d", 0.2369, 0.25, 0.125], ["Al", "4a", 0, 0, 0], ["Bi", "4b", 0, 0, 0.5]]}}, "values": {"formation_energy_eV_per_atom": -0.529, "energy_above_hull_meV_per_atom": 4, "cohesive_energy_eV_per_atom": 5.18, "band_gap_eV": 0.55, "gap_is_direct": true, "least_direct_gap_eV": 0.55, "density_g_per_cm3": 10.64, "volume_Å3_per_atom": 18.47, "magnetic_order": "none", "formation_energy_with_spin_orbit_eV_per_atom": -0.508, "band_gap_with_spin_orbit_eV": 0.49, "least_direct_gap_with_spin_orbit_eV": 0.49, "dimensions_of_bonding": 3, "is_polar": false, "nearest_neighbours_Å": {"Hf–Ni": 2.52, "Ni–Al": 2.58, "Ni–Bi": 2.66}, "neighbours": {"Hf": "4 Ni (2 at 2.52 and 2 at 2.72 Å), 3 Al (1 at 2.93 and 2 at 3.03 Å) and 3 Bi (2 at 3.03 and 1 at 3.12 Å)", "Ni": "4 Hf (2 at 2.52 and 2 at 2.72 Å), 2 Al at 2.58 Å and 2 Bi at 2.66 Å", "Al": "4 Ni at 2.58 Å and 6 Hf (2 at 2.93 and 4 at 3.03 Å)", "Bi": "4 Ni at 2.66 Å and 6 Hf (4 at 3.03 and 2 at 3.12 Å)"}, "lowest_mixture_of_other_formulas": [{"formula": "HfNiAl", "space_group": "P-62m", "share_of_atoms": 0.5, "formation_energy_eV_per_atom": -0.674, "structure_is_from": "the Materials Project"}, {"formula": "HfNiBi", "space_group": "Pmma", "share_of_atoms": 0.5, "formation_energy_eV_per_atom": -0.393, "structure_is_from": "Alexandria"}], "energy_above_that_mixture_meV_per_atom": 4}, "notes_on_the_results": {"notes": ["With a gap as narrow as this crystal's, r²SCAN can put the wrong valley lowest, as it does in Ge.", "The formation energy is relative to hcp Hf, ferromagnetic fcc Ni, fcc Al and rhombohedral Bi.", "No moments survive from a start with parallel spins.", "The band gap is direct, at Γ.", "Spin–orbit coupling changes the gap by at most a third, and on average narrows the direct gaps by under a third of the least one, so the bands are taken not to be inverted by it."]}, "run_times": {"relaxation_and_ground_state": ["The learned potential PET-OMat, first guess at the structure, which DFT may not use (12 atoms): 11 s on 4 vCPUs (AMD EPYC).", "r²SCAN single point, 4 runs (12 atoms): from 13 s (75 k-points) to 25 s (75 k-points, spin-polarised) on 4 vCPUs (AMD EPYC), summing to 81 s.", "r²SCAN relaxation (12 atoms, 75 k-points, 5 steps): 20 s on 4 vCPUs (AMD EPYC).", "r²SCAN single point with band energies, 2 runs (12 atoms, 5×5×5 k-mesh): 15 s (bands at 3 k-points) and 32 s (bands at 70 k-points) on 4 vCPUs (AMD EPYC).", "r²SCAN+SOC single point with band energies, 2 runs (12 atoms, 75 k-points): 18 s (bands at 9 k-points) and 23 s (with a search for the band edges over many further k-points) on 16 vCPUs (AMD EPYC).", "Together these used 22 vCPU-minutes."]}}